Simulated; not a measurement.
{"formula": "CaMg2As2", "space_group": "P-3m1", "property": "Raman spectrum", "method": {"name": "harmonic modes at Γ, from force constants, Born charges and Raman tensors by perturbation theory in r²SCAN, with Placzek's formula for a powder's areas at 532 nm and 300 K, off resonance", "program": "Our DFT code, with our own scripts for the modes, their symmetries and their areas", "known_error": "In our tests on 40 insulators, half of 110 measured Raman lines were met within 1.4%, and nine in ten within 7%; the line of largest area was the one that is measured strongest in 8 of 10 crystals (whose spectra we took from memory), and no efficiency was set against a measured one."}, "notes": ["Strongest means of largest area. Widths aren't calculated, and a narrow line may stand taller.", "Only a few kinds of bond are examined in naming a mode's motion, so it may also stretch others.", "The remaining notes are on the crystal's structure and ground state.", "The gap in r²SCAN is typically 20 to 30% too narrow, by our tests."], "caution": "Some of these results are doubtful; see the notes after them.", "values": {"lines_allowed_by_symmetry": 4, "strongest_line_cm-1": 170, "strongest_line_percent_of_area": 46, "strongest_line_efficiency_1e-9_per_cm_per_sr": 630, "total_efficiency_1e-9_per_cm_per_sr": 1400, "lines": [{"frequency_cm-1": 114, "symmetry": "Eg", "area_percent_of_strongest": 74, "kinetic_energy_and_motion": "As 86%"}, {"frequency_cm-1": 170, "symmetry": "A1g", "area_percent_of_strongest": 100, "kinetic_energy_and_motion": "As 100%"}, {"frequency_cm-1": 250, "symmetry": "A1g", "area_percent_of_strongest": 43, "kinetic_energy_and_motion": "Mg 100%; stretches Mg–As"}, {"frequency_cm-1": 281, "symmetry": "Eg", "area_percent_of_strongest": "<1", "kinetic_energy_and_motion": "Mg 86%; stretches Mg–As"}], "optical_modes_by_where_symmetry_allows_them": {"Raman": "2A1g + 2Eg", "infrared": "2A2u + 2Eu"}, "mean_electronic_permittivity": 7.67}, "structure": {"cell": {"a": 4.347, "c": 7.117}, "sites": [["Ca", "1a", 0, 0, 0], ["Mg", "2d", "1/3", "2/3", 0.3662], ["As", "2d", "1/3", "2/3", 0.7492]], "relaxed_in": "r²SCAN", "starting_structure": "a measured one from the Crystallography Open Database"}, "ground_state": {"method": "r²SCAN", "program": "our DFT code", "energy_above_hull_meV_per_atom": 0, "magnetic_order": "none"}, "repeats": [{"of": "the Raman spectrum", "report": ["The force constants were calculated again, by displacements in VASP with r²SCAN, on the first calculation's structure, with no atom relaxed again. The highest mode lies at 281 cm⁻¹. The line at 170 cm⁻¹ moves to 170. Both programs then gave strengths in PBEsol, VASP from the permittivity with the atoms moved along a mode, and VASP's is 0.97 times our DFT code's for the line at 170 cm⁻¹. With the new frequencies, the strongest line is then at 170 cm⁻¹, and has an efficiency of 617 × 10⁻⁹ per cm and steradian. VASP repeated the strength of one line alone, and any other line keeps the first calculation's, at its new frequency. Each line's motion is the first calculation's, so a different mixing of the modes of one symmetry would go unseen. A repeated strength is our DFT code's in r²SCAN, scaled by the two programs' ratio in PBEsol, so an error that our DFT code makes only in r²SCAN would go unseen.", "A value that rests on strengths which weren't repeated (here the scattering efficiency of all the Raman lines above 50 cm⁻¹, longitudinal ones aside; the share of the strongest Raman line in the spectrum's area) isn't checked by this."], "run_times": {"this_calculation": ["Our DFT code, PBEsol DFPT Raman tensors and χ⁽²⁾ with their ground state (5 atoms, 144 k-points, 1,152-point k-mesh for the density and further k-points of its own for the field's response): 2.1 min on 16 vCPUs (AMD EPYC)."]}}], "notes_on_the_results": {"notes": ["The line at 114 cm⁻¹ is 74% as strong as the strongest, so the calculation's error could make them change places.", "In the vibration at 170 cm⁻¹, with the largest move of an atom taken as 0.1 Å, the first-order changes of length include +0.03 to +0.09 Å for Mg–As (2.64 to 2.73 Å long, and changing most at 2.73) and −0.06 Å for Ca–As (3.08 Å long).", "With a least direct gap of only 2.34 eV in r²SCAN, the Raman strengths are rough, and in our test a gap of 1.2 eV gave ZnO the wrong strongest line. They grow fast as a gap narrows, so any error in the gap shows in them, and a laser of 2.33 eV that is near the real gap, or above it, gives other strengths, by resonance.", "A separate calculation of its harmonic spectrum, by frozen waves, found no imaginary mode at its own wavevectors."]}, "run_times": {"this_property": ["Our DFT code, r²SCAN DFPT Γ-point phonons, permittivity and Born charges with their ground state (5 atoms, 144 k-points, 405-point k-mesh for the density and further k-points of its own for the field's response): 19 s on 16 vCPUs (AMD EPYC).", "Our DFT code, r²SCAN DFPT Raman tensors and χ⁽²⁾ with their ground state (5 atoms, 144 k-points, 600-point k-mesh for the density and further k-points of its own for the field's response): 75 s on 16 vCPUs (AMD EPYC).", "Together these used 25 vCPU-minutes."]}}